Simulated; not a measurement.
{"formula": "YZr3Zn4", "space_group": "R-3m", "property": "Bader charges", "method": {"name": "r²SCAN, with Bader's analysis of the density", "program": "our DFT code", "known_error": "In our tests on over 100 crystals, our DFT code's and VASP's mean charges of an element differed by 0.01 e in the median, and by about 0.3 e at most, in perchlorates, where our DFT code's match a calculation with all the electrons."}, "notes": ["Sites are numbered by element in the order of the structure's list, and are given only where an element's atoms differ by 0.05 e or more.", "A Bader charge is not an oxidation state: in a salt it's usually smaller, and in an alloy it also counts how the atoms share the space.", "Our own script averages the atoms' charges, and gives any maximum of the density on a bond between two like atoms of a non-metal or metalloid to those atoms.", "Electrons between the atoms, as in an electride, count as an atom's unless the density has a maximum there."], "values": {"mean_charges_e": {"Y": 1.45, "Zr": 1.06, "Zn": -1.16}, "charges_of_unlike_sites_e": {"Zr1": 1.09, "Zr2": 1.04, "Zn1": -1.12, "Zn2": -1.19}, "mean_basin_volumes_Å3": {"Y": 15.7, "Zr": 17.8, "Zn": 21.3}}, "structure": {"cell": {"a": 4.776, "c": 23.426}, "sites": [["Y", "3a", 0, 0, 0], ["Zr", "3b", 0, 0, 0.5], ["Zr", "6c", 0, 0, 0.247], ["Zn", "6c", 0, 0, 0.1256], ["Zn", "6c", 0, 0, 0.3764]], "relaxed_in": "r²SCAN", "starting_structure": "a calculated one from the Alexandria database"}, "ground_state": {"method": "r²SCAN", "program": "our DFT code", "energy_above_hull_meV_per_atom": 48, "magnetic_order": "none"}, "run_times": {"this_property": ["Our DFT code, r²SCAN single point with Bader charges (8 atoms, 784 k-points): 20 s on 4 vCPUs (AMD EPYC)."]}}